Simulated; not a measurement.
{"formula": "Ca3AgZn", "space_group": "P2_1/m", "property": "relaxed structure and formation energy", "method": {"name": "r²SCAN", "program": "dft", "known_error": "On alloys and other crystals with few anions or none in our tests, it missed measured formation enthalpies by 0.05 eV per atom and volumes by 1.5% on average. Its competing phases and elements may have used one too. Put on one zero, their energies agreed within 0.13 meV per atom in nine of ten, but about one magnetic run in fifty ended in another state."}, "notes": ["A learned potential took the relaxation's first steps, and DFT finished it. No distortion of lower symmetry was looked for, except any that an order of spins or orbitals brings, so the crystal may be unstable against one.", "The hull is built from a list of measured and predicted phases of these elements, in the same method. Most of those were relaxed by a learned potential and then loosely by DFT, which in a few left the potential's cell as it was.", "In our tests the cohesive energies of 22 transition metals missed by 0.4 eV per atom on average, and a compound carries its elements' errors in proportion.", "The states at the Fermi level are averaged over about 0.1 eV.", "A label such as Ca1 counts that element's sites, in the structure's order.", "The formation energy is relative to fcc Ca, fcc Ag and hcp Zn.", "Our list of phases has no other structure of this formula, so none was compared."], "structure": {"cell": {"a": 8.356, "b": 4.249, "c": 8.759, "beta": 110.21}, "sites": [["Ca", "2e", 0.0863, 0.25, 0.223], ["Ca", "2e", 0.3124, 0.25, 0.927], ["Ca", "2e", 0.6409, 0.25, 0.4117], ["Ag", "2e", 0.6381, 0.25, 0.7994], ["Zn", "2e", 0.0526, 0.25, 0.5748]], "relaxed_in": "r²SCAN", "before_relaxation": {"source": "a calculated one from the Alexandria database", "space_group": "P2_1/m", "cell": {"a": 8.185, "b": 4.416, "c": 8.675, "beta": 110.42}, "sites": [["Ca", "2e", 0.0774, 0.25, 0.2208], ["Ca", "2e", 0.3161, 0.25, 0.9274], ["Ca", "2e", 0.6381, 0.25, 0.4093], ["Ag", "2e", 0.6487, 0.25, 0.8034], ["Zn", "2e", 0.0527, 0.25, 0.5748]]}}, "values": {"formation_energy_eV_per_atom": -0.227, "energy_above_hull_meV_per_atom": 13, "cohesive_energy_eV_per_atom": 2.35, "band_gap_eV": 0.0, "states_at_fermi_level_per_eV_per_atom": 0.65, "unenhanced_sommerfeld_coefficient_mJ_per_K2_per_mol_of_atoms": 1.52, "density_g_per_cm3": 3.34, "volume_Å3_per_atom": 29.18, "magnetic_order": "none", "dimensions_of_bonding": 3, "is_polar": false, "nearest_neighbours_Å": {"Zn–Zn": 2.49, "Ca–Zn": 3.1, "Ca–Ag": 3.12}, "neighbours": {"Ca1": "2 Ag at 3.19 Å, 3 Zn (1 at 3.19 and 2 at 3.23 Å) and 5 Ca (1 at 3.70, 2 at 3.78 and 2 at 3.86 Å)", "Ca2": "1 Zn at 3.10 Å, 3 Ag (2 at 3.12 and 1 at 3.28 Å) and 7 Ca (2 at 3.63, 1 at 3.70 and 4 at 3.78 Å)", "Ca3": "3 Ag (2 at 3.22 and 1 at 3.40 Å), 3 Zn (1 at 3.24 and 2 at 3.30 Å) and 6 Ca (2 at 3.78, 2 at 3.86 and 2 at 3.87 Å)", "Ag": "8 Ca at 3.12 to 3.40 Å", "Zn": "2 Zn at 2.49 Å (117° apart) and 7 Ca at 3.10 to 3.30 Å"}, "lowest_mixture_of_other_formulas": [{"formula": "Ca5Ag2Zn", "space_group": "I4/mcm", "share_of_atoms": 0.8, "formation_energy_eV_per_atom": -0.237, "structure_is_from": "Alexandria"}, {"formula": "CaZn", "space_group": "Pnma", "share_of_atoms": 0.2, "formation_energy_eV_per_atom": -0.252, "structure_is_by_analogy": true}], "energy_above_that_mixture_meV_per_atom": 13}, "notes_on_the_results": {"notes": ["The relaxed crystal is itself among the listed phases, one from Alexandria.", "No lower state came from starting with parallel or opposed spins."]}, "run_times": {"relaxation_and_ground_state": ["The learned potential PET-MAD, first guess at the structure, which DFT may not use (10 atoms): 10 s on 4 vCPUs (Intel Xeon).", "r²SCAN single point, 2 runs (10 atoms): 19 s (120 k-points, light settings) and 40 s (32 k-points, spin-polarised) on 4 vCPUs (AMD EPYC).", "r²SCAN single point, 10 runs (10 atoms): from 8 s to 48 s (both of those: 120 k-points, spin-polarised, light settings) on 16 vCPUs, summing to 3.7 min.", "r²SCAN relaxation, 2 runs (10 atoms, 6 steps): 18 s (140 k-points) and 29 s (300 k-points) on 16 vCPUs (AMD EPYC).", "r²SCAN single point with band energies (10 atoms, 160 k-points, bands at 227 k-points): 21 s on 16 vCPUs (AMD EPYC).", "Together these used 82 vCPU-minutes."]}}